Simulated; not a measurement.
{"formula": "LaPdAgAl2", "space_group": "P4/nmm", "property": "optical response and colour of a metal", "method": {"name": "r²SCAN", "program": "dft", "known_error": "In our tests on 21 metals, its reflectance near 633 nm missed the measured one by 4 percentage points in the median, but by 19 to 28 in copper, TiN and AuAl₂, and in an earlier test by 38 in VN."}, "notes": ["The spectrum is that of independent particles, without local fields or spin–orbit coupling. The free electrons' damping isn't calculated, but taken as 0.1 eV. The transitions between bands are smeared by 0.1 eV, and their lifetimes, which would smooth peaks and dips, are left out.", "A reflectance is a flat surface's at normal incidence, and the colour is that of its mirror reflection in daylight. They and ε are means over polarisations. The film is free-standing and has that mean ε, and the sunlight is AM1.5G. The sphere is far smaller than the wavelength, and a value for a range is a mean over photon energy. The dip is the lowest clear local minimum from 390 to 750 nm, and its place is only rough.", "r²SCAN puts the filled d bands of Ag too high, so any transitions from them begin too low, in a true metal by some tenths of an eV. r²SCAN misplaces the f levels of La, so the transitions from or to them are unreliable.", "The lowest plasmon is taken as the first energy at which ε₁ rises through zero with an ε₂ under 2, or under 5 if that zero is sharp. The strongest peak of energy loss can lie far higher. Over 8 eV ε₁ often grazes zero, so the plasmon can be many eV wide, and another zero could have counted. Its energy hasn't been tested against measurement."], "values": {"unscreened_plasma_energy_of_free_electrons_eV": 4.48, "least_unscreened_plasma_energy_over_polarisations_eV": 3.44, "polarisation_of_plasmon_and_onset": "across c", "lowest_plasmon_eV": 11.76, "interband_onset_eV": null, "reflectance_percent": {"450 nm": 49, "550 nm": 57, "633 nm": 58, "650 nm": 61}, "permittivity_at_633_nm": {"ε1": -6.4, "ε2": 12}, "dip_in_reflectance": {"wavelength_nm": 390, "reflectance_percent": 30}, "interband_ε2": {"0.5 eV": 89, "0.75 eV": 47, "1 eV": 28, "1.25 eV": 19, "1.5 eV": 17, "2 eV": 12, "3 eV": 5.4, "5 eV": 7.1}, "plasmonic_quality_−ε1/ε2_at_633_nm": 0.52, "colour_CIELAB": {"L*": 80, "a*": -4, "b*": 8, "C*": 9}, "sunlight_absorbed_by_an_opaque_piece_percent": 36, "daylight_through_a_10_nm_film_percent": 34, "width_of_hyperbolic_range_eV": 0.0, "absorption_of_a_small_sphere_in_water_um2_per_um3": {"400 to 700 nm": 30, "700 to 1350 nm": 5.6}, "mean_interband_ε2_from_800_to_2500_nm": 35}, "structure": {"origin_choice": 2, "cell": {"a": 4.422, "c": 10.533}, "sites": [["La", "2c", 0.25, 0.25, 0.2442], ["Pd", "2a", 0.75, 0.25, 0], ["Ag", "2c", 0.25, 0.25, 0.6376], ["Al", "2b", 0.75, 0.25, 0.5], ["Al", "2c", 0.25, 0.25, 0.8873]], "relaxed_in": "r²SCAN", "starting_structure": "a calculated one from the Open Quantum Materials Database"}, "ground_state": {"method": "r²SCAN", "program": "dft", "energy_above_hull_meV_per_atom": 56, "magnetic_order": "none"}, "notes_on_the_results": {"notes": ["The free electrons' plasma energy is 4.48 eV (4.9 across c and 3.4 along c). The plasmon is given for light polarised across c, where the crystal conducts best. That polarisation's ε₁ first rises through zero at 3.11 eV, but with an ε₂ of 5.4 that is too damped to count as a plasmon. The lowest zero that is sharp, or has little loss, is the plasmon at 11.76 eV.", "Up to 8 eV, the mean ε₂ of the transitions between bands has a local peak of 8.9 at 4.3 eV. For light polarised across c, the ε₂ of the transitions between bands is already over 1 at 0.3 eV, the lowest energy that is looked at, so no onset is given. A clear window, in which it stays under 1 just above the plasmon, is looked for only where the plasmon lies under 5 eV.", "At 633 nm, depending on the polarisation, it reflects 61% across c and 53% along c, a contrast of 8 points.", "Between 0.5 and 5 eV, a small sphere of it in water absorbs with its most prominent peak at 2.84 eV, where its cross-section for each volume is 51 μm² per μm³ and ε is −3.2 + 5.2i for the polarisation that absorbs most. By 5 eV that cross-section has risen further, to 69. The sphere's plasmon needs ε₁ near −3.5 and a small ε₂.", "From 4.03 eV to 4.47 eV, ε₁ is negative for one polarisation and positive for another, and that is the widest of several such stretches. But to count as hyperbolic it has to be larger in size than ε₂ in both, and no such range is 0.05 eV wide. Within that stretch it comes nearest at 4.32 eV, where ε is −0.69 + 8.1i across c and 0.88 + 11i along c."]}, "run_times": {"this_property": ["r²SCAN single point with independent-particle optics (10 atoms, 294 k-points, 147-point k-mesh for the optics, 152 bands, k·p interpolation between the k-points): 92 s on 4 vCPUs (AMD EPYC)."]}}